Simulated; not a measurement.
{"formula": "NaTl5Br6", "space_group": "C2/m", "property": "refractive index and optical absorption", "method": {"name": "r²SCAN+rVV10 by independent particles, moved to HSE06's gap, without excitons, local fields, phonons or spin–orbit coupling", "program": "dft", "known_error": "In our tests on 54 crystals with direct gaps over 1.2 eV, it missed the refractive index measured below the gap by 3% on average, while Abbe numbers were about a quarter too high, and absorption near the edge was often only half the measured."}, "notes": ["If p, d or f levels of Tl form a band edge, spin–orbit coupling mixes them, which can shrink the spread between polarisations.", "The onsets share the error of HSE06's gap. In our tests on ten halides of Tl or Pb, HSE06 without spin–orbit coupling missed the measured gap by 0.3 eV on average, either way.", "In our tests on five halides of Tl or Pb, HSE06's gap with the coupling was 0.4 to 1.0 eV narrower than the measured one.", "Coordinates of k are in the reciprocal axes of the conventional cell.", "The remaining notes are on the crystal's structure and ground state.", "Without spin–orbit coupling, the gap in r²SCAN+rVV10 of a halide of Tl or Pb is typically about 10% too narrow.", "With spin–orbit coupling a gap in r²SCAN+rVV10 is usually too narrow, so it needn't be nearer the real one than the gap without."], "caution": "Some of these results are doubtful; see the notes after them.", "structure": {"cell": {"a": 8.046, "b": 13.568, "c": 7.907, "beta": 108.93}, "sites": [["Na", "2a", 0, 0, 0], ["Tl", "2d", 0, 0.5, 0.5], ["Tl", "4g", 0, 0.3375, 0], ["Tl", "4h", 0, 0.176, 0.5], ["Br", "4i", 0.223, 0, 0.7452], ["Br", "8j", 0.2273, 0.154, 0.2284]], "relaxed_in": "r²SCAN+rVV10", "starting_structure": "a calculated one from the Alexandria database"}, "values": {"refractive_index_at_long_wavelengths": 2.15, "electronic_permittivity": 4.6, "refractive_index_at_589_nm": 2.26, "refractive_index_at_589_nm_by_polarisation": {"along b": 2.25, "nearly perpendicular to the ab plane": 2.25, "at 6° from a": 2.27}, "birefringence_at_long_wavelengths": 0.017, "birefringence_at_589_nm": 0.019, "abbe_number": 13, "onset_of_direct_absorption_at_1_per_μm_eV": 3.16, "onset_above_band_gap_eV": 0.1, "onset_of_direct_absorption_at_10_per_μm_eV": 3.82, "direct_absorption_at_589_nm_per_μm": 0, "efficiency_of_an_ideal_solar_cell_0.5_μm_thick_by_direct_absorption_percent": 3.0}, "ground_state": {"method": "r²SCAN+rVV10", "program": "dft", "energy_above_hull_meV_per_atom": 35, "magnetic_order": "none"}, "notes_on_the_results": {"notes": ["Every transition is moved up by 0.43 eV, which makes the least direct gap 3.10 eV, as in HSE06. The band gap in HSE06 is 3.05 eV, and without phonons nothing is absorbed between the two.", "The transition across r²SCAN+rVV10's least direct gap, at the zone-boundary point k = (0.5, 0.5, −0.5), is allowed: its Kane energy 2|p|²/m is 1.32 eV, as a mean over polarisations.", "Some polarisation reaches 1 per μm at 3.12 eV, and at 3.23 eV all of them do, a spread of 0.11 eV. The first polarisation lies along b and the last at 37° from a, 90° apart.", "Up to 10 eV, the mean ε₂, smoothed by 0.1 eV, has a peak of 9.4 at 5.6 eV.", "Sunlight (AM1.5G) offers 1.6 mA/cm² above the band gap of 3.05 eV, of which a film 500 nm thick on a mirror, with no reflection at its front, absorbs 1.2. With only the radiative loss of a perfect absorber with that gap, a film's efficiency would be 3.0%.", "Spin–orbit coupling, which is left out, narrows the least direct gap by 0.24 eV, and may move the onsets by as much."]}, "run_times": {"this_property": ["HSE06 single point with band energies (12 atoms, 3×3×3 k-mesh, bands at 5 k-points): 15 s on 16 vCPUs (Intel Xeon).", "r²SCAN+rVV10 single point with independent-particle optics (12 atoms, 36 k-points, 129 bands, k·p interpolation between the k-points): 62 s on 4 vCPUs (Intel Xeon).", "r²SCAN+rVV10 single point with independent-particle optics (12 atoms, 36 k-points, 1 k-point for the optics, 29 empty bands): 33 s on 4 vCPUs (Intel Xeon).", "Together these used 10 vCPU-minutes."]}}